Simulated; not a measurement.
{"formula": "Pt2ZnAl", "space_group": "P4/mmm", "property": "plasma frequency and Fermi velocity", "method": {"name": "r²SCAN", "program": "The DFT code and BoltzTraP2 26.3.1", "known_error": "In our tests on 28 metals, its plasma frequencies missed the measured ones by 13% in the median and were mostly too high, most of all in the magnets Fe and FeSn, at 1.7 and 2.6 times the measured."}, "notes": ["BoltzTraP2 interpolated the bands from 315 irreducible k-points. The sums over the Fermi surface are at 300 K, without spin–orbit coupling. The plasma frequency is Drude's, unscreened. All electrons are taken to have one mean free path λ, which isn't calculated. Correlations that make electrons heavier are left out."], "caution": "The crystal's structure or ground state is in some doubt; see the notes after the results.", "values": {"plasma_frequency_eV": 7.52, "rms_fermi_velocity_1e5_m_per_s": 12.3, "resistivity_times_mean_free_path_1e-16_ohm_m2": 11.2, "lowest_plasma_frequency_eV": 6.27, "highest_plasma_frequency_eV": 9.55, "resistivity_times_mean_free_path_along_best_axis_1e-16_ohm_m2": 6.99, "resistivity_times_mean_free_path_along_worst_axis_1e-16_ohm_m2": 16.0}, "structure": {"cell": {"a": 4.004, "c": 3.548}, "sites": [["Pt", "2e", 0, 0.5, 0.5], ["Zn", "1a", 0, 0, 0], ["Al", "1c", 0.5, 0.5, 0]], "relaxed_in": "r²SCAN", "starting_structure": "a calculated one from the Alexandria database"}, "ground_state": {"method": "r²SCAN", "program": "dft", "energy_above_hull_meV_per_atom": 40, "magnetic_order": "none"}, "notes_on_the_results": {"notes": ["The plasma frequency is 6.27 eV in the ab plane and 9.55 along c, with a root mean square of 7.52. On their own k-mesh, these sums have 0.20 states per eV and atom at the Fermi level.", "The resistivity times λ is 16.0 × 10⁻¹⁶ Ω m² in the ab plane and 6.99 along c, with a harmonic mean of 11.2.", "The remaining notes are on the crystal's structure and ground state.", "Another structure of this formula, one from Alexandria in space group P4/mmm too but with its atoms arranged differently, lies 24 meV per atom below the crystal."]}, "run_times": {"this_property": ["r²SCAN single point with band energies, 3 runs (4 atoms, 768 k-points): from 7 s (bands at 125 k-points) to 19 s (bands at 320 k-points) on 4 vCPUs (Intel Xeon), summing to 38 s.", "BoltzTraP2, band interpolation and Boltzmann transport, 2 runs (4 atoms, 3 bands): 6 s (315 irreducible k-points) and 8 s (125 irreducible k-points) on 4 vCPUs (AMD EPYC).", "Together these used 3.5 vCPU-minutes."]}}